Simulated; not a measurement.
{"step": "H in the O vacancy → the vacancy + H on a nearby anion, in a cell of charge +1", "site": "a vacancy of O", "place": "0.6 Å into the amorphous SiO₂ from interface 1, orthorhombic HfO₂(100) under amorphous SiO₂", "stack": "orthorhombic HfO₂(100) on amorphous SiO₂", "series": ["the reactions of one O vacancy (at O145, a vacancy of O) in a stack of orthorhombic HfO₂(100) on amorphous SiO₂, by the reagent", "the step H in the O vacancy → the vacancy + H on a nearby anion, in a cell of charge +1, at the O vacancy of amorphous SiO₂ in a stack of orthorhombic HfO₂(100) on amorphous SiO₂, by its depth at interface 1, orthorhombic HfO₂(100) under amorphous SiO₂", "H in the O vacancy → the vacancy + H on a nearby anion, in a cell of charge +1, at the vacancy that O145 leaves in a stack of orthorhombic HfO₂(100) on amorphous SiO₂, and in stacks of the same bonding, by the share of Zr among Hf and Zr"], "model": "The clean cell has 261 atoms and is 11.3 × 11.3 Å in the plane. It repeats 13 Å of orthorhombic HfO₂ and 13 Å of amorphous SiO₂, with no vacuum. The periodic stack has 13 Å of orthorhombic HfO₂(100), at its own lattice, and 13 Å of amorphous SiO₂, with two abrupt interfaces and no hydrogen. The crystal's longest axis is normal to the interfaces, so it is polarised along them, and not across them. The glass was melted and quenched between the crystal's faces, with springs to keep the crystal whole, on the learned potential NEP89, and then annealed on the learned potential PET-MAD, while a restraint kept the layers from polarising along the normal. This one was chosen from 8 that r²SCAN relaxed, by their energies, gaps, built-in fields and odd coordinations. r²SCAN aged it by keeping whichever of 210 local disturbances lowered it, and relaxed its atoms and its period. It is one model of many possible local structures.", "method": "Plane-wave PAW DFT in our DFT code, with waves that fade out about a cutoff of 510 eV and end at 561, the one k-point (¼, ¼, ¼) and 0.01 eV of Gaussian smearing. A model of springs sketched routes for this step, with its possible partners and the sides from which they meet. A learned potential followed those, and proposed 4 routes. The meta-GGA r²SCAN took a single point at each one's top, and relaxed the ends of the lowest 2, with all atoms free in a fixed lattice. It ran a climbing-image nudged elastic band of five inner images on 2 of them, and the one with about the lowest top is given, with a preference for the named bonds and for low ends. The screened hybrid HSE06 then relaxed that route's ends and band again. The values in the double range-separated hybrid HISS are single points on HSE06's structures. A charge's periodic images are removed by this study's own solution of Komsa and Pasquarello's model for layered dielectrics. A band edge is the bulk's in the same functional, lined up by the potential in its layer. Every functional's start, top and end were solved with a search for lower electronic states. This is one step at one site of one model, and another mechanism can be lower. The energies have no vibrations, tunnelling or temperature.", "known_errors": "Against 10 measured activation energies of H₂'s reaction with dangling bonds and of the H's loss, with zero-point terms, HSE06 was 0.35 eV off on average (16% of their size). That missed our marks, but beat predicting no change between like cases. The others' mean misses were: HISS 0.36 eV (17%), r²SCAN 0.39 eV (18%). At the Si and Ge of a channel, its barriers counted from H₂ in the gas were on average 0.33 eV too low (21%), and its energies to free an H atom 0.48 eV too high (18%). Some of the measured barriers count from H₂ dissolved in the oxide, which could move that first error by 0.1 eV (6%) either way. Those are all in Si, SiGe, SiC or SiO₂, and no other material's, passivant's or step's energy was checked. In 162 cases drawn at random, a wider search from another seed found a top over 0.1 eV lower in r²SCAN for 11, by up to 1.05 eV (65% of its barrier). In 124 cases, VASP's r²SCAN barrier on the same structures differed by 0.01 eV on average (0.9%).", "conventions": "The reaction energy is the end's less the start's. Each is this route's own local minimum, with the reactants or the products side by side, and their lowest form can lie well under it. Atoms keep their numbers in the clean stack, but for added ones and the site's own H, which follow those, and z runs across the layers. Each near atom is given in one periodic image, so a bond may cross the cell's edge. An IAO charge is an atom's charge in our DFT code's intrinsic atomic orbitals. This thin cell's gap is wider than the bulk's, so it can hold a carrier on atoms that it would leave in a thick layer.", "bonds_in_HSE06": {"broken": ["Hf42–O197", "Si154–H262"], "formed": ["Hf48–O250", "O197–H262"]}, "barrier_eV": {"HSE06": 2.29, "HISS": 2.52, "r²SCAN": 2.39}, "reverse_barrier_eV": {"HSE06": 0.46, "HISS": 0.52, "r²SCAN": 0.44}, "reaction_energy_eV": {"HSE06": 1.83, "HISS": 2.0, "r²SCAN": 1.95}, "agreement_of_the_functionals": {"spread_of_the_barrier": "0.23 eV, or 10% of HSE06's barrier", "all_give_the_reaction_energy_one_sign": true}, "paths": {"HSE06": {"distance_along_it_angstrom": [0.0, 0.77, 1.51, 2.35, 3.22, 3.97, 4.82], "uncorrected_energy_eV": [0.0, 0.07, 0.73, 2.33, 2.1, 1.88, 1.83], "lengths_angstrom": {"Hf42–O197": [2.52, 2.94, 3.16, 3.33, 3.21, 3.09, 2.93], "Hf48–O250": [3.26, 3.4, 3.47, 3.47, 3.29, 3.04, 2.64], "Hf48–H262": [2.78, 2.72, 2.55, 2.34, 2.54, 2.72, 2.84], "Si154–H262": [1.47, 1.46, 1.51, 2.13, 2.77, 3.35, 3.87], "O197–H262": [2.83, 2.45, 1.86, 1.05, 0.97, 0.96, 0.96]}}, "r²SCAN": {"distance_along_it_angstrom": [0.0, 0.78, 1.63, 2.48, 3.34, 4.0, 4.82], "uncorrected_energy_eV": [0.0, 0.07, 0.86, 2.41, 2.17, 1.99, 1.94], "lengths_angstrom": {"Hf42–O197": [2.5, 2.86, 3.13, 3.31, 3.2, 3.08, 2.91], "Hf48–O250": [3.23, 3.34, 3.4, 3.42, 3.25, 3.0, 2.66], "Hf48–H262": [2.76, 2.7, 2.49, 2.33, 2.56, 2.72, 2.83], "Si154–H262": [1.47, 1.47, 1.54, 2.19, 2.84, 3.34, 3.87], "O197–H262": [2.86, 2.54, 1.86, 1.05, 0.97, 0.97, 0.96]}}}, "hydrogen's_vibrations_in_r²SCAN": {"moving_atoms_with_all_others_held": ["H262"], "harmonic_modes_per_cm": {"start": [854, 911, 2207], "top": [373, 1389, 2231], "end": [421, 879, 3683]}, "note": "The top's unstable mode needs atoms that are held here, so it isn't among these, and the top's zero-point term keeps a mode too many.", "zero_point_energy_to_add_eV": {"barrier": {"H": 0.001, "D": 0.001}, "reverse_barrier": {"H": -0.061, "D": -0.043}, "reaction_energy": {"H": 0.063, "D": 0.044}}}, "rates": {"about": "Estimates as (kT/h) exp(−barrier/kT), with any zero-point term above, and with no entropy or tunnelling. They are for atoms that already lie as at that end, so the supply of a reactant isn't in them. A barrier under 0.15 eV has none, nor has a path with no top between its ends, or an end that is held or that lies over a dip. The isotope ratio is from the harmonic partition functions of the modes above. An error of 0.1 eV is a factor of 18 at 125 °C, and of 6 at 400 °C.", "forward at 125 °C": {"log10_per_second": {"HSE06": -16.1, "HISS": -19.0, "r²SCAN": -17.3}, "spread_in_decades": 2.9, "rate_over_that_with_D_for_every_moving_H": 0.9}, "forward at 400 °C": {"log10_per_second": {"HSE06": -4.0, "HISS": -5.7, "r²SCAN": -4.8}, "spread_in_decades": 1.7, "rate_over_that_with_D_for_every_moving_H": 1.0}, "reverse at 125 °C": {"log10_per_second": {"HSE06": 7.9, "HISS": 7.1, "r²SCAN": 8.1}, "spread_in_decades": 1.0, "rate_over_that_with_D_for_every_moving_H": 1.7}, "reverse at 400 °C": {"log10_per_second": {"HSE06": 10.2, "HISS": 9.7, "r²SCAN": 10.3}, "spread_in_decades": 0.6, "rate_over_that_with_D_for_every_moving_H": 1.4}}, "electrons_in_HSE06": {"gap of orthorhombic HfO₂, eV": 6.03, "start": {"iao_charges": {"H262": -0.2, "Si154": 1.56, "Hf48": 1.63, "O197": -0.85}}, "top": {"iao_charges": {"H262": 0.28, "Si154": 0.98, "Hf48": 1.59, "O197": -0.79}, "localised orbitals over the valence edge of orthorhombic HfO₂": [{"eV": 2.11, "spin": "both", "filling": 1.0, "largest_shares": {"Si154": 0.37, "H262": 0.2, "O197": 0.08, "O141": 0.07}}, {"eV": 5.79, "spin": "both", "filling": 0.0, "largest_shares": {"Hf48": 0.19, "Hf41": 0.07, "Hf44": 0.04, "Hf32": 0.04}}]}, "end": {"iao_charges": {"H262": 0.45, "Si154": 0.97, "Hf48": 1.55, "O197": -0.78}, "localised orbitals over the valence edge of orthorhombic HfO₂": [{"eV": 1.95, "spin": "both", "filling": 1.0, "largest_shares": {"Si154": 0.48, "Hf48": 0.1, "O237": 0.07}}]}}, "ends_in_HSE06": {"start": [{"atom": "H262", "bonds_angstrom": {"Si154": 1.468}}, {"atom": "Si154", "bonds_angstrom": {"H262": 1.468, "O237": 1.601, "O141": 1.608, "O242": 1.681}, "bond_angles_degrees": [105.4, 107.2, 109.0, 110.0, 110.9, 114.1]}, {"atom": "Hf48", "bonds_angstrom": {"O128": 1.982, "O197": 2.015, "O118": 2.06, "O241": 2.06, "O107": 2.09}}, {"atom": "O197", "bonds_angstrom": {"Si175": 1.624, "Hf48": 2.015, "Hf42": 2.524}, "bond_angles_degrees": [92.2, 100.2, 127.7]}], "end": [{"atom": "H262", "bonds_angstrom": {"O197": 0.961}}, {"atom": "Si154", "bonds_angstrom": {"O237": 1.655, "O141": 1.691, "O242": 1.859, "Hf48": 3.235}, "bond_angles_degrees": [90.7, 96.9, 99.3, 102.2, 123.8, 133.3]}, {"atom": "Hf48", "bonds_angstrom": {"O128": 1.988, "O118": 2.059, "O241": 2.065, "O197": 2.227, "O107": 2.294, "O250": 2.643, "Si154": 3.235}}, {"atom": "O197", "bonds_angstrom": {"H262": 0.961, "Si175": 1.688, "Hf48": 2.227}, "bond_angles_degrees": [107.7, 120.6, 121.6]}]}, "near_atoms_in_HSE06_angstrom": {"start": {"H262": [-0.91, 0.88, -0.14], "O197": [0.87, -1.19, -0.91], "Si175": [-0.41, -2.01, -0.33], "Si154": [-2.23, 0.89, 0.5], "Hf48": [0.86, 0.34, -2.22], "O240": [-0.26, 0.53, 2.44], "O193": [-0.49, -1.92, 1.3], "O250": [-1.69, -1.37, -1.11], "O241": [2.23, 1.18, -0.94], "Si166": [-1.16, -0.84, 2.32], "O141": [-2.47, -0.33, 1.51], "O128": [-0.56, 1.56, -2.86], "O237": [-2.5, 2.28, 1.24], "O242": [-3.37, 0.68, -0.73], "O132": [-0.1, -3.45, -1.07], "O118": [1.05, -1.26, -3.5], "O211": [2.2, 0.42, 3.16], "O196": [-2.12, 3.11, -1.17], "Hf42": [1.5, -3.09, -2.45], "O107": [2.13, 1.02, -3.73], "O97": [-1.62, -0.71, -4.11], "O147": [1.2, 3.73, -1.95], "O243": [3.19, -2.85, -1.5], "Hf41": [3.87, 1.61, -2.62], "O121": [3.94, -0.45, -2.95]}, "top, those over 0.1 Å from the start": {"H262": [0.0, 0.0, 0.0], "O197": [0.56, -0.79, -0.41], "Si175": [-0.54, -2.05, -0.17], "Si154": [-1.9, 0.9, 0.33], "Hf48": [0.81, 0.44, -2.15], "O240": [-0.24, 0.43, 2.48], "O193": [-0.69, -2.05, 1.45], "O250": [-1.79, -1.61, -1.11], "Si166": [-1.3, -0.82, 2.36], "O141": [-2.47, -0.23, 1.43], "O128": [-0.53, 1.65, -2.96], "O237": [-2.31, 2.28, 1.13], "O242": [-3.27, 0.71, -0.85], "O132": [0.08, -3.3, -1.0], "O118": [1.13, -1.27, -3.14], "O196": [-2.08, 3.21, -1.24], "Hf42": [1.61, -3.23, -2.43], "O243": [3.22, -2.74, -1.45]}, "end, those over 0.1 Å from the start": {"H262": [1.62, -0.99, 0.3], "O197": [1.03, -1.17, -0.43], "Si175": [-0.39, -2.07, -0.22], "Si154": [-1.73, 0.95, 0.17], "Hf48": [0.62, 0.38, -1.98], "O240": [-0.13, 0.46, 2.41], "O193": [-0.58, -2.03, 1.38], "O250": [-1.32, -1.27, -1.29], "O241": [2.13, 1.19, -0.83], "O141": [-2.31, -0.21, 1.26], "O128": [-0.57, 1.62, -2.97], "O237": [-2.17, 2.28, 1.04], "O242": [-3.21, 0.69, -0.93], "O132": [0.0, -3.41, -1.05], "O118": [1.07, -1.26, -3.14], "O196": [-2.11, 3.22, -1.29], "Hf42": [1.61, -3.2, -2.46], "O107": [2.07, 1.02, -3.64]}}, "other_routes_in_r²SCAN": ["Its top lies 0.13 eV over the given one's."], "run_times": ["r²SCAN relaxation in our DFT code (261 atoms): 95 s on 16 vCPUs (AMD EPYC).", "r²SCAN single point with a search for lower states in our DFT code, 4 runs (261 atoms): 261 to 545 s each on 16 vCPUs (AMD EPYC, Intel Xeon).", "sketches of the reaction's routes from a model of springs: 5 s on 2 vCPUs (AMD EPYC).", "searches for saddles and their ends with a learned potential, and not DFT (261 atoms): 42 s on one shared H100.", "r²SCAN single point in our DFT code, 4 runs (261 atoms): 86 to 188 s each on 16 vCPUs (AMD EPYC, AMD EPYC 9755, Intel Xeon).", "r²SCAN relaxation of a reaction's end in our DFT code, 4 runs (261 atoms): 136 to 467 s each on 16 vCPUs (AMD EPYC, AMD EPYC 9755, Intel Xeon).", "r²SCAN elastic band in our DFT code, 2 runs (261 atoms): 723 to 932 s each on 32 vCPUs (AMD EPYC, Intel Xeon).", "HSE06 relaxation in our DFT code (261 atoms): 481 s on 32 vCPUs (AMD EPYC).", "HSE06 single point with a search for lower states in our DFT code (261 atoms): 63 s on one H200.", "HSE06 relaxation of a reaction's end in our DFT code, 2 runs (261 atoms): 343 to 616 s each on 32 vCPUs (AMD EPYC).", "HSE06 elastic band in our DFT code (261 atoms): 4,634 s on 32 vCPUs (AMD EPYC).", "HSE06 single point with a search for lower states in our DFT code, 3 runs (261 atoms): 1,250 to 1,505 s each on 32 vCPUs (AMD EPYC).", "HISS single point with a search for lower states in our DFT code, 3 runs (261 atoms): 1,791 to 3,168 s each on 32 vCPUs (AMD EPYC, Intel Xeon).", "HISS single point with a search for lower states in our DFT code (261 atoms): 75 s on one H200.", "r²SCAN displacements of hydrogen in our DFT code, 3 runs (261 atoms): 257 to 400 s each on 16 vCPUs (AMD EPYC)."]}